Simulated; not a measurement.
{"formula": "K4AgBr6", "space_group": "P4/mnc", "property": "relaxed structure and formation energy", "method": {"name": "r²SCAN+rVV10", "program": "dft"}, "notes": ["A learned potential took the relaxation's first steps, and DFT finished it. No distortion of lower symmetry was looked for, except any that an order of spins or orbitals brings, so the crystal may be unstable against one.", "The hull is built from a list of measured and predicted phases of these elements, in the same method. Most of those were relaxed by a learned potential and then loosely by DFT, which in a few left the potential's cell as it was.", "In our tests the cohesive energies of 22 transition metals missed by 0.4 eV per atom on average, and a compound carries its elements' errors in proportion.", "A label such as Br1 counts that element's sites, in the structure's order.", "The formation energy is relative to bcc K, fcc Ag and solid Br₂.", "Our list of phases has no other structure of this formula, so none was compared.", "Its gap is called direct or indirect in the zone of the magnetic cell, which is twice as large as the crystal's primitive cell and folds its bands.", "r²SCAN+rVV10 can choose the wrong magnetic order, or give one to a crystal that really has none."], "caution": "Some of these results are doubtful; see the notes after them.", "values": {"formation_energy_eV_per_atom": -1.523, "energy_above_hull_meV_per_atom": 17, "cohesive_energy_eV_per_atom": 2.96, "band_gap_eV": 0.16, "gap_is_direct": true, "least_direct_gap_eV": 0.16, "density_g_per_cm3": 3.73, "volume_Å3_per_atom": 30.09, "magnetic_order": "antiferromagnetic", "kind_of_order_is_decided_in_this_method": true, "net_moment_μB_per_formula_unit": 0.0, "dimensions_of_bonding": 3, "is_polar": false, "nearest_neighbours_Å": {"Ag–Br": 2.6, "K–Br": 3.23}, "neighbours": {"K": "8 Br (4 at 3.23, 2 at 3.34 and 2 at 3.72 Å) [KBr₈ triangular dodecahedron]", "Ag": "6 Br (2 at 2.60 and 4 at 2.93 Å, the nearest two 180° apart) [AgBr₆ octahedron, uneven bonds]", "Br1": "1 Ag at 2.60 Å and 4 K at 3.34 Å", "Br2": "1 Ag at 2.93 Å and 6 K (4 at 3.23 and 2 at 3.72 Å)"}, "shortest_distances_of_other_pairs_Å": {"K–K": 3.9, "K–Ag": 3.95}, "lowest_mixture_of_other_formulas": [{"formula": "KBr", "space_group": "Fm-3m", "share_of_atoms": 0.545, "formation_energy_eV_per_atom": -1.979, "structure_is_from": "the Materials Project"}, {"formula": "KAgBr3", "space_group": "Pnma", "share_of_atoms": 0.455, "formation_energy_eV_per_atom": -1.013, "structure_is_from": "Alexandria"}], "energy_above_that_mixture_meV_per_atom": 17}, "structure": {"cell": {"a": 8.781, "c": 8.586}, "sites": [["K", "8g", 0.157, 0.657, 0.25], ["Ag", "2a", 0, 0, 0], ["Br", "4e", 0, 0, 0.303], ["Br", "8h", 0.1161, 0.3129, 0]], "relaxed_in": "r²SCAN+rVV10", "before_relaxation": {"source": "a calculated one from the Alexandria database", "space_group": "P4/mnc", "cell": {"a": 9.112, "c": 8.84}, "sites": [["K", "8g", 0.1664, 0.6664, 0.25], ["Ag", "2a", 0, 0, 0], ["Br", "4e", 0, 0, 0.2971], ["Br", "8h", 0.1034, 0.3095, 0]]}}, "notes_on_the_results": {"notes": ["In r²SCAN+rVV10, a gap as narrow as this crystal's is often half the real one, or less."], "on_the_method": {"known_error": "On compounds with a large volume per atom in our tests, it missed measured formation enthalpies by 0.06 eV per atom and volumes by 1.7% on average. Its competing phases and elements may have used any of our builds. Put on one zero, their energies agreed within 0.13 meV per atom in nine of ten, but about one magnetic run in fifty ended in another state."}}, "run_times": {"relaxation_and_ground_state": ["The learned potential PET-MAD, first guess at the structure, which DFT may not use (22 atoms): 15 s on 4 vCPUs (AMD EPYC).", "r²SCAN+rVV10 single point, 10 runs: from 9 s (22 atoms, 36 k-points, spin-polarised, light settings) to 93 s (44 atoms, 64 k-points, spin-polarised) on 16 vCPUs, summing to 4.9 min.", "r²SCAN+rVV10 single point, 2 runs (22 atoms, light settings): 18 s (36 k-points) and 18 s (32 k-points) on 4 vCPUs (Intel Xeon).", "r²SCAN+rVV10 relaxation, 2 runs (22 atoms, 54 k-points, spin-polarised, 6 steps): 30 to 74 s each on 16 vCPUs.", "r²SCAN+rVV10 single point with band energies, 3 runs (44 atoms, 64 k-points, spin-polarised): from 89 s (bands at 32 k-points) to 2.7 min (bands at 68 k-points) on 16 vCPUs (Intel Xeon), summing to 6.2 min.", "Together these used 3.5 vCPU-hours."]}}